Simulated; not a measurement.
{"formula": "Mn3AlC", "space_group": "Pm-3m", "property": "magnetic moments under pressure", "method": {"name": "r²SCAN, from cells of slightly less and more volume with the shape and atoms relaxed, at 0 K", "program": "dft", "known_error": "In our tests of r²SCAN on three strongly magnetic metals, the net moment's fall with pressure was within 12% of the measured one in two of them, but three times too small in YFe₂, and in 29 crystals whose d ln m/d ln V was 1 or more, another meta-GGA found no magnetic order in half, and typically differed by a factor of two in the rest."}, "notes": ["r²SCAN can give V, Cr or Mn moments that are too large, or that the real metal lacks, and may then make it far too soft. In one test, on ten metals in which a third or more of the atoms were of those elements and had at least 1 μB, three bulk moduli were 24 to 43% below the measured ones, and the rest within 18%.", "The remaining notes are on the crystal's structure and ground state.", "A non-collinear magnetic order, of which none was calculated, may be lower.", "r²SCAN can give a metal moments that are too large, or that the real one lacks, and can choose the wrong order."], "caution": "The crystal's structure or ground state is in some doubt; see the notes after the results.", "structure": {"cell": {"a": 3.957}, "sites": [["Mn", "3c", 0, 0.5, 0.5], ["Al", "1a", 0, 0, 0], ["C", "1b", 0.5, 0.5, 0.5]], "relaxed_in": "r²SCAN", "starting_structure": "a calculated one from the Materials Project"}, "values": {"log_moment_slope_with_log_volume": 1.02, "hydrostatic_bulk_modulus_GPa": 116}, "ground_state": {"method": "r²SCAN", "program": "dft", "energy_above_hull_meV_per_atom": 0, "magnetic_order": "antiferromagnetic"}, "notes_on_the_results": {"notes": ["With 2% less and more volume (steps of 0.02 in ln V), and the shape and atoms relaxed, in the same magnetic order, the pressure changes by +2.39 and −2.24 GPa, which is a bulk modulus of 116 GPa.", "The integral of the spin density's size, which is 2.08 μB per atom, changes by −2.09% when squeezed and by +1.97% when stretched, so d ln m/d ln V is 1.02.", "The remaining notes are on the crystal's structure and ground state.", "In its magnetic order, a distortion strains the crystal by up to 1.8% and shifts atoms by up to 0.03 Å, which is averaged out in the structure that is given."]}, "run_times": {"this_property": ["r²SCAN relaxation in a fixed cell, 5 runs (10 atoms, 810 k-points, spin-polarised): from 17 s (1 step) to 58 s (5 steps) on 16 vCPUs (AMD EPYC), summing to 2.7 min."]}}